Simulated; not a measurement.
{"formula": "Rb3Pd2Br7", "space_group": "I4/mmm", "property": "relaxed structure and formation energy", "method": {"name": "r²SCAN+rVV10", "program": "dft"}, "notes": ["A learned potential took the relaxation's first steps, and DFT finished it. No distortion of lower symmetry was looked for, except any that an order of spins or orbitals brings, so the crystal may be unstable against one.", "The hull is built from a list of measured and predicted phases of these elements, in the same method. Most of those were relaxed by a learned potential and then loosely by DFT, which in a few left the potential's cell as it was.", "In our tests the cohesive energies of 22 transition metals missed by 0.4 eV per atom on average, and a compound carries its elements' errors in proportion.", "A label such as Rb1 counts that element's sites, in the structure's order.", "The formation energy is relative to bcc Rb, fcc Pd (ferromagnetic in r²SCAN+rVV10, unlike the real metal; the moments lower that metal by about 10 meV per Pd atom) and solid Br₂.", "Our list of phases has no other structure of this formula, so none was compared.", "Its gap is called direct or indirect in the zone of the magnetic cell, which is twice as large as the crystal's primitive cell and folds its bands.", "Without a U, the gap in r²SCAN+rVV10 of a compound with moments on an open d shell can be several times too narrow.", "r²SCAN+rVV10 can choose the wrong magnetic order, or give one to a crystal that really has none."], "values": {"formation_energy_eV_per_atom": -1.225, "energy_above_hull_meV_per_atom": 0, "cohesive_energy_eV_per_atom": 3.04, "band_gap_eV": 0.22, "gap_is_direct": false, "least_direct_gap_eV": 0.65, "density_g_per_cm3": 4.67, "volume_Å3_per_atom": 30.47, "magnetic_order": "antiferromagnetic", "kind_of_order_is_decided_in_this_method": true, "net_moment_μB_per_formula_unit": 0.0, "dimensions_of_bonding": 3, "is_polar": false, "nearest_neighbours_Å": {"Pd–Br": 2.6, "Rb–Br": 3.39}, "neighbours": {"Rb1": "12 Br (8 at 3.64 and 4 at 3.68 Å) [RbBr₁₂ cuboctahedron]", "Rb2": "9 Br (1 at 3.39, 4 at 3.49 and 4 at 3.70 Å)", "Pd": "6 Br (5 at 2.60 and 1 at 2.62 Å) [PdBr₆ octahedron]", "Br1": "2 Pd at 2.60 Å (180° apart) and 4 Rb at 3.68 Å", "Br2": "1 Pd at 2.62 Å and 5 Rb (1 at 3.39 and 4 at 3.70 Å)", "Br3": "2 Pd at 2.60 Å (177° apart) and 4 Rb (2 at 3.49 and 2 at 3.64 Å)"}, "lowest_mixture_of_other_formulas": [{"formula": "Rb2PdBr4", "space_group": "P4/mmm", "share_of_atoms": 0.583, "formation_energy_eV_per_atom": -1.334, "structure_is_by_analogy": true}, {"formula": "RbPdBr3", "space_group": "Pm-3m", "share_of_atoms": 0.417, "formation_energy_eV_per_atom": -1.071, "structure_is_from": "the Materials Project"}], "energy_above_that_mixture_meV_per_atom": -1}, "structure": {"cell": {"a": 5.208, "c": 26.955}, "sites": [["Rb", "2a", 0, 0, 0], ["Rb", "4e", 0, 0, 0.1804], ["Pd", "4e", 0, 0, 0.4035], ["Br", "2b", 0, 0, 0.5], ["Br", "4e", 0, 0, 0.3063], ["Br", "8g", 0, 0.5, 0.0941]], "relaxed_in": "r²SCAN+rVV10", "before_relaxation": {"source": "a calculated one from the Alexandria database", "space_group": "I4/mmm", "cell": {"a": 5.307, "c": 27.46}, "sites": [["Rb", "2a", 0, 0, 0], ["Rb", "4e", 0, 0, 0.18], ["Pd", "4e", 0, 0, 0.4045], ["Br", "2b", 0, 0, 0.5], ["Br", "4e", 0, 0, 0.3086], ["Br", "8g", 0, 0.5, 0.0942]]}}, "notes_on_the_results": {"notes": ["Through its 6 Br, Pd shares corners with 5 Pd (Pd–Br–Pd 177 to 180°). That count leaves out Rb."], "on_the_method": {"known_error": "On compounds with a large volume per atom in our tests, it missed measured formation enthalpies by 0.06 eV per atom and volumes by 1.7% on average. Its competing phases and elements may have used any of our builds. Put on one zero, their energies agreed within 0.13 meV per atom in nine of ten, but about one magnetic run in fifty ended in another state."}}, "run_times": {"relaxation_and_ground_state": ["The learned potential PET-MAD, first guess at the structure, which DFT may not use (12 atoms): 10 s on 4 vCPUs (Intel Xeon).", "r²SCAN+rVV10 single point, 7 runs (12 atoms): from 12 s (64 k-points, light settings) to 25 s (64 k-points, spin-polarised, light settings) on 4 vCPUs (Intel Xeon), summing to 2.0 min.", "r²SCAN+rVV10 single point, 8 runs: from 8 s (12 atoms, 256 k-points) to 28 s (24 atoms, 75 k-points, spin-polarised) on 16 vCPUs (Intel Xeon), summing to 2.4 min.", "r²SCAN+rVV10 relaxation, 6 runs (spin-polarised): from 15 s (12 atoms, 100 k-points, 4 steps) to 26 s (24 atoms, 32 k-points, 4 steps) on 16 vCPUs, summing to 2.0 min.", "r²SCAN+rVV10 single point with band energies, 6 runs (24 atoms, 75 k-points, spin-polarised): from 30 s (bands at 22 k-points) to 76 s (bands at 59 k-points) on 16 vCPUs, summing to 5.6 min.", "Together these used 2.8 vCPU-hours."]}}